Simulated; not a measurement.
{"fragment": "AlBr3", "formula": "AlBr3", "face": "W(110)", "about": "Part of a network of reactions for the thermal atomic layer deposition of W on itself. The slab was cut from the crystal at rev-vdW-DF2's lattice (a = 3.172 Å), and is 6.7 Å thick, with its lowest 50% of atoms held. In rev-vdW-DF2's tests of this slab with Cl, CO and an adatom, a finer k-mesh than the energies' moved an energy of adsorption by up to 0.04 eV (2.1%), a wider cell (where the site was the same) by 0.010 eV (0.5%), and more held layers by 0.02 eV (0.8%), where the percentages are of those energies' mean size.", "method": "Plane-wave PAW DFT. rev-vdW-DF2 made the structures and vibrations, from starts that learned potentials proposed, and r²SCAN+rVV10, optB88-vdW and RPBE are single points on those structures. optB88-vdW is close kin to rev-vdW-DF2, so their agreement shows little, and RPBE has no dispersion, so it binds large fragments too weakly. A star marks what is adsorbed. Each fragment is alone in its cell on a clean face, where a film that grows is crowded and rough. Energies are electronic, with no zero-point energy unless they say so. The slab is W64, with its lowest 32 atoms held, in a cell of 1.14 nm² by 22.5 Å, with a dipole correction. Its k-mesh is 3×3 for structures and 3×3 for energies, which are extrapolated from a Gaussian smearing of 0.2 eV. Each energy had a search for lower electronic states. rev-vdW-DF2's also tested for a magnet, and the other methods have spin only where it found one. Free molecules and solids were relaxed in rev-vdW-DF2 too, in cells and meshes of their own, and each method has one cutoff for them and the slab. Atoms count as bonded within 1.22 times the sum of their covalent radii plus 0.1 Å, and hollows of different stacking aren't told apart. Wavenumbers are with the slab held still, so by the reduced mass the stretch of a bond to one of its atoms is too low, by up to about half where that atom is much the lighter.", "search": "The learned potential PET-MAD relaxed 112 starts, which were made by docking it at random sites. It then tried 64 changes to the lowest. Another learned potential relaxed 144 more starts. DFT relaxed 3 of the proposed structures.", "known_errors": ["Against 9 binding energies of H, O and small molecules on Ru, Rh and Ir, derived from measurements, the mean absolute error was 0.33 eV (29% of the mean size) in rev-vdW-DF2, 0.49 (43%) in r²SCAN+rVV10, 0.33 (29%) in optB88-vdW and 0.29 (25%) in RPBE. In rev-vdW-DF2, all of them were too strong. RPBE's error is mostly that of NH₃ and two alkanes, which it binds too weakly or not at all. In rev-vdW-DF2, 7 differences between them of over 0.2 eV (0.61 on average) were 25% off, and 100% had the right sign. So rev-vdW-DF2 missed our pass mark (0.2 eV and 25%, with differences under 50% off and 85% right in sign). Trends between faces are barely tested. No measured case had a halogen, a precursor or a large ligand, or was on Mo or a compound.", "In all 26 whole reactions that were checked against tabulated enthalpies (of metal halides, carbonyls and RuO₄), all four methods put the way from the gaseous precursor to the film too far uphill, by a mean 1.6 to 1.9 eV a molecule (47% to 57% of the mean size). Their spread doesn't show this error, and how it's shared among the steps is unknown.", "A random 75 early fragments were searched again, about three times as hard and from another seed. In rev-vdW-DF2 that found a state over 0.1 eV lower (3% of a mean formation energy) in 6 of them, by at most 0.8 eV. The larger ones among them had had about 50 to 65 starts on PET-MAD, where later ones have 112."], "first_starts_that_became_something_else_on_PET-MAD": {"AlBr* + 2 Br*": 60, "AlBr2* + Br*": 21, "Al* + 3 Br*": 19}, "adsorption_energy_eV": {"reaction": "AlBr3(g) → AlBr3*", "rev-vdW-DF2": -2.77, "r²SCAN+rVV10": -3.14, "optB88-vdW": -2.7, "RPBE": -1.51, "range": "1.63 eV, 64% of their mean size (0.44 eV without RPBE)", "signs": "agree"}, "formation_energy_eV": {"reaction": "Al(solid) + 3 HBr(g) → AlBr3* + 1.5 H2(g)", "rev-vdW-DF2": -5.76, "r²SCAN+rVV10": -6.26, "optB88-vdW": -5.96, "RPBE": -4.42, "range": "1.84 eV, 33% of their mean size (0.50 eV without RPBE)", "signs": "agree"}, "desorption": {"about": "Whole, by detailed balance with an ideal gas, assuming that every collision sticks with no barrier, on 15 sites a nm². It may react sooner. The adsorbate's atoms vibrate harmonically on a rigid slab, with imaginary modes and those under 50 cm⁻¹ raised to that, which understates the entropy of what is loosely bound.", "°C": [200, 300, 400], "rev-vdW-DF2_zero_point_change_on_adsorbing_eV": 0.01, "free_energy_of_adsorption_at_10_Pa_eV": {"rev-vdW-DF2": [-1.49, -1.23, -0.98], "r²SCAN+rVV10": [-1.85, -1.6, -1.35], "optB88-vdW": [-1.42, -1.17, -0.92], "RPBE": [-0.23, 0.03, 0.28]}, "log10_rate_constant_per_s": {"rev-vdW-DF2": [-12.1, -7.2, -3.7], "r²SCAN+rVV10": [-16.1, -10.4, -6.5], "optB88-vdW": [-11.4, -6.6, -3.3], "RPBE": [1.3, 3.9, 5.7], "range": [17.4, 14.3, 12.2], "range_without_RPBE": [4.7, 3.8, 3.2]}}, "in_rev-vdW-DF2": {"bonded": "Al to 3 W; Br to 1 W (×3)", "bonds_to_the_slab_Å": {"Al1–W(s)": [2.67, 2.77, 2.77], "Br2–W(s)": [2.91], "Br3–W(s)": [2.91], "Br4–W(s)": [2.85]}, "own_bonds_Å": {"Al1–Br2": 2.36, "Al1–Br3": 2.36, "Al1–Br4": 2.43}, "bader_charge_e": -0.32, "bader_charges_e": {"Al1": 1.7, "Br2": -0.68, "Br3": -0.68, "Br4": -0.66}, "work_function_eV": {"clean": 5.02, "with_it": 4.77}, "d_band_centre_of_the_bonded_atoms_when_clean_eV": 0.0, "largest_move_of_a_slab_atom_Å": 0.08, "wavenumbers_cm-1": "31 32 40 59 64 75 83 86 151 271 348 373", "structure_Å": "Al1 0.00 0.00 2.18; Br2 2.00 1.01 2.93; Br3 -0.29 -2.22 2.92; Br4 -1.92 1.36 2.77; W(s) 1.50 0.95 0.06; W(s) -0.40 -1.73 0.06; W(s) -1.30 0.92 0.03"}, "doubts": ["Some of these results are doubtful; see the notes after them."], "notes_on_the_results": {"doubts": ["It has a pose 0.30 eV lower in rev-vdW-DF2 that counts as broken, though its Al–Br distance is only 3.24 Å, so its energy depends on where a bond is taken to end.", "In DFT 2 of its 3 starts didn't stay whole, and the lowest of those became AlBr2* + Br*, so this minimum may be a high and short-lived one, whose energy is no guide to how strongly the face binds it."]}, "run_times": ["a search for a fragment's poses with the learned potential PET-MAD (68 atoms): 510 s on 16 vCPUs (Intel Xeon).", "relaxations with a learned potential, and not DFT (68 atoms): 27 s on one shared H100.", "rev-vdW-DF2 relaxation of a slab, 4 runs (64 to 68 atoms): 78 to 287 s each on 16 vCPUs (AMD EPYC, Intel Xeon).", "rev-vdW-DF2 single point on a slab, with a search for lower electronic states, 3 runs (64 to 68 atoms): 35 to 359 s each on 16 vCPUs (AMD EPYC, Intel Xeon).", "r²SCAN+rVV10 single point on a slab, with a search for lower electronic states, 2 runs (64 to 68 atoms): 104 to 196 s each on 16 vCPUs (AMD EPYC, Intel Xeon).", "optB88-vdW single point on a slab, with a search for lower electronic states, 2 runs (64 to 68 atoms): 75 to 77 s each on 16 vCPUs (AMD EPYC, Intel Xeon).", "RPBE single point on a slab, with a search for lower electronic states, 2 runs (64 to 68 atoms): 36 to 138 s each on 16 vCPUs (AMD EPYC, Intel Xeon).", "rev-vdW-DF2 force constants of an adsorbate by finite differences in the DFT code (68 atoms): 995 s on 16 vCPUs (Intel Xeon)."]}